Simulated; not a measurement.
{"formula": "PbSO4", "space_group": "Pnma", "property": "phonon spectrum", "method": {"name": "harmonic phonons by finite displacements in r²SCAN+rVV10", "program": "Our DFT code for the forces and phonopy 4.13 for the dynamical matrices, with our own scripts for the force constants, their interpolation and the sums", "known_error": "In our tests of r²SCAN, 11 of 136 crystals with a measured structure had an imaginary mode, and in 7 crystals whose lowest mode was at 20i to 73i cm⁻¹, VASP's lay within 9 cm⁻¹ of it. Those tests had phonopy's usual interpolation, and not this one, which hasn't been tested against measurement. It's least sure for the softest sound waves, which it can make too stiff or too soft, above all in layers, chains or molecules."}, "notes": ["The LO–TO splitting is from Born charges and ε∞ found by perturbation theory in our DFT code with r²SCAN.", "The zone's boundary is listed only where a wave doubles the cell.", "A negative frequency is an imaginary one.", "Wavevectors q are in the reciprocal axes of the conventional cell.", "The vibrations are calculated without spin–orbit coupling, which can shift them with such heavy atoms.", "The remaining notes are on the crystal's structure and ground state.", "The gap in r²SCAN+rVV10 is typically 20 to 30% too narrow, by our tests.", "With spin–orbit coupling a gap in r²SCAN+rVV10 is usually too narrow, so it needn't be nearer the real one than the gap without."], "caution": "Some of these results are doubtful; see the notes after them.", "values": {"has_imaginary_modes": true, "most_imaginary_frequency_cm-1": -23, "most_imaginary_at": "q = (0, 0, 1/5)", "highest_frequency_cm-1": 1251, "optical_frequencies_at_gamma_cm-1": [-16, -13, -4, 32, 35, 35, 42, 44, 55, 56, 74, 74, 80, 84, 85, 91, 92, 99, 100, 101, 102, 108, 115, 120, 128, 136, 143, 146, 148, 149, 165, 190, 202, 425, 427, 428, 439, 443, 443, 447, 447, 585, 585, 586, 590, 595, 597, 598, 600, 610, 613, 618, 624, 974, 975, 979, 979, 1001, 1002, 1016, 1016, 1081, 1083, 1086, 1096, 1154, 1160, 1164, 1251], "frequencies_at_zone_boundary_cm-1": {"q = (1/2, 0, 0)": [-12, -12, -7, -7, 21, 21, 34, 34, 42, 42, 52, 52, 65, 65, 75, 75, 86, 86, 90, 90, 101, 101, 101, 101, 122, 122, 126, 126, 145, 145, 148, 148, 164, 164, 219, 219, 425, 425, 435, 435, 443, 443, 447, 447, 585, 585, 591, 591, 596, 596, 599, 599, 613, 613, 623, 623, 976, 976, 979, 979, 1002, 1002, 1016, 1016, 1084, 1084, 1097, 1097, 1157, 1157, 1251, 1251], "q = (0, 0, 1/2)": [26, 26, 42, 42, 43, 43, 48, 48, 58, 58, 70, 70, 80, 80, 81, 81, 91, 91, 101, 101, 107, 107, 117, 117, 137, 137, 163, 163, 168, 168, 173, 173, 182, 182, 215, 215, 426, 426, 435, 435, 435, 435, 437, 437, 584, 584, 588, 588, 595, 595, 597, 597, 617, 617, 626, 626, 973, 973, 976, 976, 1016, 1016, 1016, 1016, 1090, 1090, 1113, 1113, 1179, 1179, 1190, 1190], "q = (1/2, 0, 1/2)": [26, 26, 44, 44, 46, 46, 52, 52, 56, 56, 68, 68, 78, 78, 79, 79, 93, 93, 100, 100, 109, 109, 112, 112, 153, 153, 162, 162, 163, 163, 173, 173, 182, 182, 210, 210, 429, 429, 432, 432, 435, 435, 437, 437, 584, 584, 588, 588, 595, 595, 597, 597, 617, 617, 626, 626, 973, 973, 976, 976, 1016, 1016, 1016, 1016, 1090, 1090, 1113, 1113, 1180, 1180, 1189, 1189], "q = (0, 1/2, 1/2)": [34, 34, 44, 44, 50, 50, 62, 62, 62, 62, 72, 72, 79, 79, 80, 80, 99, 99, 104, 104, 131, 131, 145, 145, 148, 148, 155, 155, 156, 156, 165, 165, 166, 166, 186, 186, 421, 421, 428, 428, 459, 459, 462, 462, 582, 582, 584, 584, 606, 606, 609, 609, 615, 615, 616, 616, 968, 968, 969, 969, 1030, 1030, 1030, 1030, 1078, 1078, 1088, 1088, 1162, 1162, 1169, 1169], "q = (0, 1/2, 0)": [37, 37, 43, 43, 47, 47, 56, 56, 78, 78, 78, 78, 91, 91, 98, 98, 101, 101, 109, 109, 115, 115, 139, 139, 161, 161, 164, 164, 169, 169, 188, 188, 209, 209, 215, 215, 416, 416, 425, 425, 439, 439, 439, 439, 581, 581, 582, 582, 604, 604, 609, 609, 617, 617, 618, 618, 971, 971, 971, 971, 1059, 1059, 1073, 1073, 1082, 1082, 1087, 1087, 1148, 1148, 1170, 1170], "q = (1/2, 1/2, 0)": [46, 46, 46, 46, 52, 52, 52, 52, 80, 80, 80, 80, 93, 93, 93, 93, 102, 102, 102, 102, 130, 130, 130, 130, 162, 162, 162, 162, 179, 179, 179, 179, 211, 211, 211, 211, 420, 420, 420, 420, 439, 439, 439, 439, 581, 581, 581, 581, 606, 606, 606, 606, 618, 618, 618, 618, 971, 971, 971, 971, 1064, 1064, 1064, 1064, 1086, 1086, 1086, 1086, 1160, 1160, 1160, 1160], "q = (1/2, 1/2, 1/2)": [46, 46, 46, 46, 57, 57, 57, 57, 64, 64, 64, 64, 80, 80, 80, 80, 101, 101, 101, 101, 145, 145, 145, 145, 153, 153, 153, 153, 164, 164, 164, 164, 166, 166, 166, 166, 425, 425, 425, 425, 460, 460, 460, 460, 583, 583, 583, 583, 607, 607, 607, 607, 616, 616, 616, 616, 969, 969, 969, 969, 1030, 1030, 1030, 1030, 1083, 1083, 1083, 1083, 1166, 1166, 1166, 1166]}, "dispersion_cm-1": {"(ζ, 0, 0)": {"ζ = 0": [-16, -13, -4, 0, 0, 0, 32, 35, 35, 42, 44, 55, 56, 74, 74, 80, 84, 85, 91, 92, 99, 100, 101, 102, 108, 120, 128, 136, 143, 146, 149, 149, 149, 190, 202, 228, 425, 427, 428, 439, 443, 443, 447, 447, 585, 586, 590, 593, 595, 597, 598, 600, 610, 618, 620, 624, 975, 976, 979, 979, 1001, 1002, 1016, 1016, 1083, 1086, 1096, 1099, 1154, 1160, 1251, 1251], "ζ = 1/4*": [-13, -13, -7, -4, 9, 27, 32, 33, 36, 42, 43, 58, 64, 68, 71, 80, 85, 86, 89, 92, 100, 100, 101, 102, 114, 120, 125, 137, 140, 148, 148, 148, 153, 179, 210, 225, 425, 426, 431, 438, 443, 443, 447, 447, 585, 586, 590, 592, 596, 597, 599, 600, 611, 616, 622, 623, 975, 976, 979, 979, 1002, 1002, 1016, 1016, 1083, 1085, 1096, 1098, 1155, 1159, 1251, 1251], "ζ = 1/2": [-12, -12, -7, -7, 21, 21, 34, 34, 42, 42, 52, 52, 65, 65, 75, 75, 86, 86, 90, 90, 101, 101, 101, 101, 122, 122, 126, 126, 145, 145, 148, 148, 164, 164, 219, 219, 425, 425, 435, 435, 443, 443, 447, 447, 585, 585, 591, 591, 596, 596, 599, 599, 613, 613, 623, 623, 976, 976, 979, 979, 1002, 1002, 1016, 1016, 1084, 1084, 1097, 1097, 1157, 1157, 1251, 1251]}, "(0, ζ, 0)": {"ζ = 0": [-13, -4, 0, 0, 0, 8, 32, 35, 35, 42, 44, 55, 56, 74, 80, 84, 85, 91, 92, 99, 100, 101, 102, 108, 115, 120, 124, 136, 143, 146, 149, 149, 165, 190, 202, 212, 425, 427, 428, 439, 443, 443, 447, 447, 585, 585, 586, 590, 597, 598, 600, 610, 613, 613, 618, 624, 974, 975, 979, 979, 1002, 1016, 1016, 1081, 1083, 1086, 1096, 1097, 1154, 1160, 1164, 1251], "ζ = 1/4*": [19, 28, 32, 38, 44, 46, 51, 53, 58, 69, 75, 78, 80, 85, 88, 91, 93, 101, 102, 102, 108, 117, 124, 129, 135, 136, 142, 145, 159, 163, 167, 173, 178, 196, 208, 212, 420, 422, 424, 432, 441, 441, 444, 444, 580, 582, 585, 586, 599, 600, 602, 611, 612, 615, 621, 628, 970, 972, 974, 977, 1031, 1043, 1045, 1078, 1078, 1086, 1089, 1098, 1149, 1156, 1157, 1215], "ζ = 1/2": [37, 37, 43, 43, 47, 47, 56, 56, 78, 78, 78, 78, 91, 91, 98, 98, 101, 101, 109, 109, 115, 115, 139, 139, 161, 161, 164, 164, 169, 169, 188, 188, 209, 209, 215, 215, 416, 416, 425, 425, 439, 439, 439, 439, 581, 581, 582, 582, 604, 604, 609, 609, 617, 617, 618, 618, 971, 971, 971, 971, 1059, 1059, 1073, 1073, 1082, 1082, 1087, 1087, 1148, 1148, 1170, 1170]}, "(0, 0, ζ)": {"ζ = 0": [-16, -13, -4, 0, 0, 0, 32, 35, 35, 42, 44, 55, 56, 74, 74, 82, 84, 85, 91, 92, 100, 101, 102, 108, 115, 120, 128, 136, 137, 146, 149, 149, 165, 168, 202, 215, 425, 428, 428, 439, 443, 443, 447, 447, 585, 585, 586, 595, 597, 598, 600, 600, 610, 613, 618, 633, 974, 975, 979, 981, 1001, 1002, 1016, 1016, 1081, 1083, 1086, 1148, 1154, 1164, 1182, 1251], "ζ = 1/6*": [-23, 7, 22, 23, 30, 39, 44, 45, 46, 52, 53, 55, 59, 76, 78, 84, 85, 93, 96, 99, 102, 105, 109, 114, 120, 128, 132, 135, 144, 149, 156, 156, 161, 173, 209, 213, 426, 427, 428, 440, 441, 441, 444, 445, 582, 586, 586, 595, 597, 598, 598, 599, 611, 616, 619, 632, 973, 974, 978, 980, 1004, 1005, 1017, 1017, 1082, 1086, 1096, 1135, 1166, 1166, 1182, 1232], "ζ = 1/4*": [-21, 16, 30, 30, 44, 45, 48, 50, 50, 58, 59, 64, 66, 77, 81, 86, 90, 93, 96, 101, 102, 103, 110, 118, 128, 132, 139, 143, 150, 159, 162, 162, 162, 178, 211, 213, 426, 427, 429, 439, 439, 439, 442, 442, 581, 586, 586, 595, 595, 596, 597, 599, 612, 615, 622, 631, 973, 974, 977, 979, 1007, 1007, 1018, 1018, 1084, 1088, 1103, 1128, 1169, 1173, 1183, 1216], "ζ = 1/2": [26, 26, 42, 42, 43, 43, 48, 48, 58, 58, 70, 70, 80, 80, 81, 81, 91, 91, 101, 101, 107, 107, 117, 117, 137, 137, 163, 163, 168, 168, 173, 173, 182, 182, 215, 215, 426, 426, 435, 435, 435, 435, 437, 437, 584, 584, 588, 588, 595, 595, 597, 597, 617, 617, 626, 626, 973, 973, 976, 976, 1016, 1016, 1016, 1016, 1090, 1090, 1113, 1113, 1179, 1179, 1190, 1190]}}, "density_of_states": {"bin_width_cm-1": 100, "percent_of_modes": [24, 24, 2, 0, 11, 8, 9, 0, 0, 6, 10, 6, 1], "percent_imaginary": 0.1}, "mean_frequency_cm-1": null, "zero_point_energy_meV_per_atom": null, "vibrational_entropy_J_per_K_mol_atoms": null, "isochoric_heat_capacity_J_per_K_mol_atoms": null}, "measured": ["Measured: highest zone-centre phonon 1157 cm⁻¹ (Raman)."], "structure": {"cell": {"a": 14.079, "b": 5.208, "c": 4.669}, "sites": [["Pb", "4c", 0.1, 0.25, 0.2062], ["S", "4c", 0.3654, 0.25, 0.1608], ["O", "4c", 0.2705, 0.25, 0.2882], ["O", "4c", 0.3629, 0.25, 0.8446], ["O", "8d", 0.0803, 0.5175, 0.7549]], "relaxed_in": "r²SCAN+rVV10", "starting_structure": "a calculated one from the Materials Project"}, "ground_state": {"method": "r²SCAN+rVV10", "program": "our DFT code", "energy_above_hull_meV_per_atom": 45, "magnetic_order": "none"}, "notes_on_the_results": {"notes": ["The force constants are from frozen waves at 8 distinct wavevectors, on a superlattice that is at least 9 Å across. One more wave was calculated, where the interpolation was imaginary.", "For the interpolation, each force constant, apart from the dipoles' part, which is summed by Ewald's method, is shared among its pair's periodic images, with weights that fall as the seventh power of their distance, and the shares are then adjusted to meet Born and Huang's conditions of rotational invariance and zero stress. That leaves the modes at the superlattice's own wavevectors as they were calculated.", "Calculated apart, the lowest mode is 23i cm⁻¹ at q = (0, 0, 1/5), where the interpolation gives 23i.", "There are imaginary modes at 3 of the 9 wavevectors that were calculated. The lowest calculated mode is 23i cm⁻¹ at q = (0, 0, 1/5). It has 91% of its kinetic energy on O. O moves furthest. So the crystal would probably distort at 0 K, unless zero-point motion prevents it. Heat can make such a structure stable, which harmonic phonons can't show.", "The optical frequencies at Γ are without the shift of the longitudinal modes, which takes none above the highest.", "The sums over the modes don't count as values, since they need every mode to be real. With every imaginary mode, which is 0.1% of all, taken as a real one of the same size, the sums over the zone give a mean frequency of 439 cm⁻¹, a zero-point energy of 81.7 meV per atom, and at 298 K an entropy of 25.0 and a heat capacity of 17.1 J/(K·mol of atoms). The lowest gap in the spectrum runs from 228 to 416 cm⁻¹.", "The dispersion's lines are in the reciprocal axes of the conventional cell, and run from Γ up to the wave that doubles the primitive cell. A point with * is interpolated, which is least sure for the lowest branches, and can make a real mode imaginary, or an imaginary one real. At ζ = 0 the longitudinal modes have their shift for that direction. On a superlattice under 10 Å across, a low mode with * can be off by half or more, as one was in our test of HfVGe. Here the interpolation may well make the lowest modes too soft.", "The remaining notes are on the crystal's structure and ground state.", "The crystal's relaxation moved far from the starting structure.", "The crystal lies 45 meV per atom above another structure of this formula, a measured one (COD 9015524) in space group Pnma too but with its atoms arranged differently."]}, "run_times": {"this_property": ["Our DFT code, r²SCAN+rVV10 single point, 2 runs (24 atoms): 20 s (40 k-points) and 24 s (64 k-points) on 4 vCPUs (AMD EPYC).", "Our DFT code, r²SCAN+rVV10 single point, 103 runs: from 8 s (24 atoms, 64 k-points) to 81 s (48 atoms, 32 k-points) on 16 vCPUs, summing to 40 min.", "Our DFT code, r²SCAN DFPT permittivity and Born charges with their ground state (24 atoms, 32 k-points, further k-points of its own for the field's response): 18 s on 16 vCPUs (AMD EPYC).", "phonopy, phonon spectrum and thermal properties from given force constants (24 atoms): 5 s on 4 vCPUs (AMD EPYC).", "phonopy, phonon spectrum and thermal properties from given force constants (24 atoms): 51 s on 1 vCPU (Intel Xeon).", "phonopy, phonon density of states from given force constants (24 atoms): 9 s on 1 vCPU (Intel Xeon).", "phonopy, phonon dispersion from given force constants (24 atoms): 1 s on 1 vCPU (Intel Xeon).", "Together these used 11 vCPU-hours."]}}